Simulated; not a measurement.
{"material": "amorphous Si₀.₈Al₀.₂O₁.₉ on monolayer MoTe₂", "family": "amorphous insulators on monolayer channels", "design": {"channel": "MoTe2", "host": "Si", "guest": "Al", "share": 0.2, "nitrogen": 0}, "what": "one periodic stack of amorphous Si₀.₈Al₀.₂O₁.₉ and monolayer MoTe₂, with two interfaces", "formula": "Al12Mo12H8O118Si48Te24", "method": "A stack is periodic, with one perfect trigonal prismatic sheet of 12 formula units between the two faces of a film of the insulator. The film was melted and quenched alone by the learned potential PET-MAD, with every mass set to 25 u, and four hydrogens on each face, which extra anions balance (two H₂O in an oxide). Restraints kept it within 21 Å, the anions apart, and each hydrogen on an anion near its face. That potential, with D3's dispersion, laid the sheet on the film and set the stack's height. Then r²SCAN+rVV10 relaxed its atoms for up to about eight steps at Γ, and r²SCAN at one other k-point lined up the sheet and the film's middle by the potentials at their atoms. The insulator's edges are medians over 6 cells of the glass alone, which PET-MAD quenched and r²SCAN relaxed. They are from PBE0 with 1/ε∞ of exact exchange, in one snapshot of PET-MAD's zero-point and 300 K vibrations. The sheet is cut from the 2H crystal, as r²SCAN+rVV10 relaxes that. Its edges are the free sheet's in HSE06, each moved as spin–orbit coupling moves r²SCAN's. The code is our DFT code, but for the crystal, the spin–orbit shifts and the glass's ε∞, which are VASP's.", "check_against_measurements": {"summary": "This method failed its check, against 20 barriers for holes by photoemission on MoS₂ and WS₂ of one or more layers. A change of insulator was 1.31 eV off (root mean square), where 0.5 was allowed and predicting no change gives 1.28. The values were 1.0 eV off, and the worst, one each of TiO₂ and ZnO, 2.5 eV. Three changes of channel on silica were 0.95 eV off, against 0.57. Six conduction edges by internal photoemission were from 0.4 eV too low to 1.4 eV too high. These figures are from before hydrogen was tethered to the anions in the melt. The channel's gap, which the barrier for electrons subtracts, is unchecked, as are the density, the permittivity and the bonds.", "properties": {}}, "caveats": ["The barriers rest on the dipoles of the film's faces, which the potential and the assumed amount of hydrogen set, and the standard errors leave that out. The potential feels no long-range field, and nothing keeps a film unpolarised. So a stack's barriers are for the film's middle, between faces whose own can differ by 2 eV. An insulator that is grown on a sheet may meet it quite differently, and its screening of the sheet's gap isn't included.", "A stack has a gap if r²SCAN gives it over 0.3 eV at its one k-point. The others are averaged in, and the mean is unsound if they are the majority.", "By our own rule, a cell is partly crystallised if its cations' strongest Bragg peak is over half a perfect crystal's. Glassy ones have 0.15 to 0.4 of it, and some lie between.", "The hybrid's gaps of these glasses can miss those of real films by about 2 eV either way. Silica's is 9.9 eV against a measured 8.9 (Afanas'ev and Stesmans, 2000).", "The quick quench leaves defects in some films, such as molecules of water, or silicon with under four anions."], "against_photoemission": "This very pair wasn't compared. In the check's SiO₂ on multilayer MoTe₂, the insulator's conduction edge over the channel's valence edge is 0.28 eV below one group's measured value. This design may miss by another amount.", "this_stack": {"electron_barrier_ev": 2.336, "hole_barrier_ev": 5.268, "r2scan_gap_at_one_k_point_ev": 1.513}, "mean_of_all_stacks": {"electron_barrier_ev": 2.164, "hole_barrier_ev": 5.44, "percent_with_a_gap": 100.0}, "partly_crystallised": false, "strongest_bragg_peak_of_the_cations": 0.198, "closest_pair_across_without_hydrogen": {"atoms": "Te–O", "angstrom": 3.15}, "hydrogens_on_no_anion": 0, "oxygens_with_two_or_more_hydrogens": 0, "silicons_with_under_four_anions": 0, "quench_ps": 13.8, "structure_from_learned_potential": {"lattice_angstrom": [[12.271, 0.0, 0.0], [-6.135, 10.627, 0.0], [0.0, 0.0, 28.483]], "sites_fractional": [["Mo", 0.1561, 0.6849, 0.0669], ["Te", 0.8214, 0.3508, 0.0034], ["Te", 0.822, 0.351, 0.1301], ["Mo", 0.3231, 0.0179, 0.0668], ["Te", 0.9884, 0.684, 0.0044], ["Te", 0.9885, 0.6841, 0.1299], ["Mo", 0.1554, 0.1857, 0.0675], ["Te", 0.8215, 0.8506, 0.0039], ["Te", 0.8218, 0.851, 0.1305], ["Mo", 0.3219, 0.5198, 0.0668], ["Te", 0.9889, 0.185, 0.0039], ["Te", 0.9889, 0.1857, 0.1304], ["Mo", 0.4886, 0.8509, 0.0671], ["Te", 0.1549, 0.5182, 0.0033], ["Te", 0.1547, 0.5179, 0.1299], ["Mo", 0.4895, 0.3518, 0.0675], ["Te", 0.1548, 0.0184, 0.0049], ["Te", 0.1559, 0.0175, 0.129], ["Mo", 0.6553, 0.6845, 0.0672], ["Te", 0.3227, 0.3519, 0.0051], ["Te", 0.323, 0.3542, 0.1297], ["Mo", 0.823, 0.0178, 0.0673], ["Te", 0.489, 0.685, 0.0035], ["Te", 0.4887, 0.6848, 0.1302], ["Mo", 0.6555, 0.1849, 0.0668], ["Te", 0.3226, 0.8511, 0.0034], ["Te", 0.3225, 0.8515, 0.1304], ["Mo", 0.8214, 0.5171, 0.0671], ["Te", 0.4886, 0.1853, 0.0039], ["Te", 0.489, 0.1844, 0.1302], ["Mo", 0.9875, 0.8505, 0.0672], ["Te", 0.6549, 0.5172, 0.0038], ["Te", 0.656, 0.5183, 0.1304], ["Mo", 0.9885, 0.3519, 0.0668], ["Te", 0.6559, 0.0172, 0.0047], ["Te", 0.6561, 0.0182, 0.1295], ["Si", 0.526, 0.5554, 0.8225], ["O", 0.4701, 0.3205, 0.3161], ["O", 0.5978, 0.9522, 0.5568], ["O", 0.7831, 0.3726, 0.6871], ["Al", 0.3866, 0.6176, 0.2867], ["O", 0.0898, 0.3323, 0.5736], ["O", 0.2304, 0.0197, 0.8969], ["O", 0.9299, 0.388, 0.5169], ["O", 0.8021, 0.9387, 0.8134], ["O", 0.5694, 0.8577, 0.7804], ["Si", 0.2731, 0.78, 0.8078], ["O", 0.3232, 0.4348, 0.6035], ["Si", 0.2054, 0.1333, 0.5201], ["O", 0.0138, 0.4413, 0.8424], ["O", 0.394, 0.4709, 0.6907], ["Si", 0.1694, 0.1053, 0.8785], ["Si", 0.7156, 0.329, 0.7376], ["Si", 0.134, 0.0028, 0.3477], ["Al", 0.7243, 0.4694, 0.8236], ["O", 0.4536, 0.1232, 0.8502], ["Al", 0.3028, 0.1179, 0.6791], ["Si", 0.0428, 0.8496, 0.7069], ["O", 0.1105, 0.8707, 0.3252], ["O", 0.486, 0.5739, 0.4611], ["O", 0.8395, 0.4891, 0.2793], ["Si", 0.3835, 0.6085, 0.4837], ["O", 0.0737, 0.3656, 0.7599], ["O", 0.3363, 0.7963, 0.7561], ["Si", 0.3662, 0.1122, 0.4075], ["O", 0.645, 0.3129, 0.3715], ["O", 0.0707, 0.3361, 0.4642], ["Si", 0.4562, 0.8565, 0.5404], ["O", 0.3273, 0.0539, 0.2433], ["O", 0.1415, 0.6495, 0.3178], ["Si", 0.0609, 0.6355, 0.6731], ["Si", 0.2887, 0.937, 0.4809], ["O", 0.3647, 0.7899, 0.5845], ["O", 0.6711, 0.3363, 0.8609], ["O", 0.7116, 0.682, 0.4174], ["O", 0.5943, 0.1864, 0.7313], ["O", 0.2065, 0.7177, 0.6532], ["O", 0.3083, 0.6199, 0.4374], ["O", 0.0805, 0.9433, 0.2428], ["O", 0.9281, 0.6861, 0.4378], ["O", 0.1507, 0.3337, 0.8429], ["Si", 0.7499, 0.039, 0.5466], ["O", 0.4647, 0.7108, 0.7068], ["Si", 0.0482, 0.8173, 0.2731], ["O", 0.822, 0.5946, 0.3594], ["O", 0.6366, 0.0656, 0.4159], ["O", 0.9221, 0.1028, 0.4243], ["O", 0.5251, 0.9541, 0.7013], ["O", 0.6402, 0.2416, 0.4649], ["Si", 0.7625, 0.7878, 0.6823], ["O", 0.1442, 0.956, 0.6659], ["O", 0.273, 0.2845, 0.5305], ["O", 0.9601, 0.6451, 0.5234], ["O", 0.7553, 0.1067, 0.4966], ["Si", 0.0171, 0.5758, 0.8423], ["Al", 0.6773, 0.1353, 0.2877], ["O", 0.2734, 0.143, 0.7361], ["O", 0.965, 0.6333, 0.6324], ["O", 0.4248, 0.5017, 0.287], ["O", 0.6131, 0.1303, 0.9141], ["O", 0.2889, 0.5031, 0.5197], ["O", 0.2266, 0.0967, 0.8231], ["O", 0.0594, 0.6343, 0.8956], ["O", 0.396, 0.4205, 0.833], ["O", 0.2676, 0.0598, 0.4888], ["O", 0.7621, 0.0769, 0.7548], ["Si", 0.725, 0.9341, 0.7674], ["O", 0.5897, 0.2106, 0.2846], ["Al", 0.1231, 0.9381, 0.6035], ["Si", 0.0574, 0.2019, 0.4515], ["O", 0.3886, 0.8228, 0.379], ["Si", 0.2416, 0.3857, 0.5563], ["O", 0.6389, 0.65, 0.6864], ["O", 0.6656, 0.1573, 0.6475], ["Si", 0.0234, 0.6668, 0.4725], ["O", 0.2534, 0.2474, 0.8968], ["O", 0.2178, 0.1931, 0.2224], ["Si", 0.5484, 0.094, 0.6852], ["O", 0.9582, 0.8448, 0.5856], ["Si", 0.3078, 0.0292, 0.8477], ["O", 0.8108, 0.9433, 0.5467], ["Si", 0.5202, 0.9052, 0.283], ["O", 0.0556, 0.1165, 0.7787], ["Si", 0.2176, 0.7246, 0.5972], ["O", 0.2788, 0.6385, 0.2513], ["Si", 0.8783, 0.9254, 0.5932], ["O", 0.1372, 0.2202, 0.4017], ["Si", 0.6042, 0.1888, 0.8638], ["O", 0.5164, 0.7073, 0.3864], ["O", 0.9147, 0.2028, 0.823], ["O", 0.4555, 0.2536, 0.4267], ["O", 0.1312, 0.7637, 0.246], ["O", 0.5086, 0.7719, 0.288], ["O", 0.6643, 0.129, 0.8274], ["O", 0.6462, 0.5491, 0.8379], ["Al", 0.9802, 0.7038, 0.5788], ["O", 0.9162, 0.25, 0.6677], ["O", 0.1481, 0.3258, 0.6677], ["O", 0.1309, 0.5892, 0.5733], ["O", 0.6147, 0.0091, 0.2462], ["Si", 0.0473, 0.3501, 0.814], ["Al", 0.4977, 0.9848, 0.3857], ["O", 0.1332, 0.6629, 0.807], ["O", 0.8332, 0.1416, 0.585], ["Si", 0.5395, 0.2433, 0.3309], ["O", 0.2922, 0.5823, 0.3451], ["Al", 0.5161, 0.8014, 0.8447], ["Al", 0.0533, 0.3712, 0.7003], ["O", 0.6579, 0.5494, 0.294], ["O", 0.0783, 0.9249, 0.7559], ["O", 0.0589, 0.729, 0.7137], ["Si", 0.2938, 0.365, 0.6548], ["Al", 0.007, 0.4315, 0.569], ["Si", 0.1368, 0.5181, 0.3305], ["O", 0.3154, 0.4867, 0.9082], ["O", 0.972, 0.1806, 0.3321], ["O", 0.8792, 0.3759, 0.6061], ["O", 0.5145, 0.6619, 0.8521], ["O", 0.3887, 0.9271, 0.5142], ["Si", 0.9675, 0.3063, 0.3203], ["Si", 0.7921, 0.6089, 0.4138], ["O", 0.4543, 0.7476, 0.5068], ["Si", 0.2073, 0.0781, 0.2532], ["O", 0.0204, 0.4171, 0.3633], ["O", 0.0006, 0.9929, 0.3591], ["Al", 0.9484, 0.0705, 0.8242], ["O", 0.3658, 0.7769, 0.8462], ["Si", 0.1557, 0.0735, 0.7689], ["Si", 0.5032, 0.6004, 0.7124], ["Si", 0.3769, 0.6905, 0.3895], ["O", 0.2065, 0.1112, 0.308], ["O", 0.6093, 0.9124, 0.8865], ["O", 0.697, 0.4722, 0.4384], ["Si", 0.6137, 0.3239, 0.4275], ["O", 0.1871, 0.0668, 0.5694], ["Si", 0.8031, 0.5855, 0.3035], ["Si", 0.7239, 0.1719, 0.4535], ["Si", 0.2824, 0.3779, 0.8694], ["O", 0.1621, 0.8027, 0.4716], ["O", 0.6844, 0.4215, 0.7649], ["O", 0.7452, 0.8739, 0.7214], ["O", 0.83, 0.2553, 0.2984], ["O", 0.0854, 0.1202, 0.4896], ["O", 0.44, 0.1058, 0.3581], ["O", 0.8192, 0.3113, 0.77], ["O", 0.9831, 0.058, 0.6162], ["Si", 0.0026, 0.1197, 0.3766], ["O", 0.0925, 0.4097, 0.2886], ["Si", 0.5178, 0.4716, 0.3172], ["O", 0.9008, 0.7193, 0.2775], ["O", 0.8869, 0.5639, 0.8288], ["O", 0.5186, 0.5017, 0.373], ["O", 0.7667, 0.8393, 0.6298], ["O", 0.3617, 0.8702, 0.2752], ["O", 0.1538, 0.8165, 0.5818], ["O", 0.379, 0.9972, 0.432], ["O", 0.4178, 0.0798, 0.667], ["O", 0.0352, 0.5475, 0.4512], ["Si", 0.5606, 0.6152, 0.4111], ["O", 0.0468, 0.5063, 0.6901], ["O", 0.8991, 0.8022, 0.692], ["Si", 0.4676, 0.8287, 0.7325], ["O", 0.5223, 0.585, 0.7672], ["O", 0.221, 0.0505, 0.3939], ["O", 0.023, 0.0541, 0.8744], ["Si", 0.2228, 0.7226, 0.271], ["O", 0.3078, 0.2427, 0.6498], ["O", 0.262, 0.9051, 0.8186], ["Si", 0.9738, 0.3952, 0.4647], ["Si", 0.7835, 0.1807, 0.7937], ["Al", 0.9771, 0.1993, 0.6164], ["O", 0.5748, 0.0017, 0.3284], ["Si", 0.8057, 0.2861, 0.6489], ["O", 0.8534, 0.2931, 0.4331], ["H", 0.4108, 0.1277, 0.243], ["H", 0.8088, 0.4046, 0.2905], ["H", 0.2231, 0.2624, 0.2402], ["H", 0.3491, 0.9423, 0.2643], ["H", 0.0105, 0.6709, 0.9064], ["H", 0.689, 0.9172, 0.8913], ["H", 0.6126, 0.0509, 0.9081], ["H", 0.3851, 0.5667, 0.8971]]}, "structure_after_r2scan": {"lattice_angstrom": [[12.271, 0.0, 0.0], [-6.135, 10.627, 0.0], [0.0, 0.0, 28.483]], "sites_fractional": [["Mo", 0.1589, 0.7088, 0.0685], ["Te", 0.8252, 0.3701, 0.0045], ["Te", 0.8252, 0.3703, 0.133], ["Mo", 0.3308, 0.0373, 0.0683], ["Te", 0.9911, 0.7032, 0.005], ["Te", 0.9915, 0.7034, 0.1325], ["Mo", 0.1596, 0.2109, 0.0699], ["Te", 0.8242, 0.8702, 0.0048], ["Te", 0.8261, 0.8705, 0.1335], ["Mo", 0.3301, 0.5398, 0.0693], ["Te", 0.9941, 0.2054, 0.0051], ["Te", 0.9931, 0.2056, 0.1338], ["Mo", 0.4885, 0.8663, 0.0689], ["Te", 0.1587, 0.5375, 0.0069], ["Te", 0.1577, 0.5382, 0.1305], ["Mo", 0.4889, 0.3674, 0.0704], ["Te", 0.1576, 0.0391, 0.0082], ["Te", 0.1581, 0.0355, 0.1285], ["Mo", 0.6588, 0.7089, 0.0694], ["Te", 0.3277, 0.3723, 0.0067], ["Te", 0.3268, 0.375, 0.1332], ["Mo", 0.8334, 0.0379, 0.0694], ["Te", 0.4924, 0.7042, 0.0049], ["Te", 0.4926, 0.7055, 0.1334], ["Mo", 0.6591, 0.2091, 0.0688], ["Te", 0.3267, 0.871, 0.0042], ["Te", 0.326, 0.8705, 0.1324], ["Mo", 0.8293, 0.5364, 0.069], ["Te", 0.4924, 0.2065, 0.0051], ["Te", 0.4919, 0.2025, 0.1331], ["Mo", 0.9852, 0.8644, 0.0686], ["Te", 0.6579, 0.537, 0.0078], ["Te", 0.6606, 0.5388, 0.1313], ["Mo", 0.9875, 0.3665, 0.069], ["Te", 0.662, 0.0377, 0.0085], ["Te", 0.661, 0.0383, 0.1298], ["Si", 0.5248, 0.5516, 0.8224], ["O", 0.4735, 0.3204, 0.3166], ["O", 0.5982, 0.9501, 0.5561], ["O", 0.7809, 0.3667, 0.6862], ["Al", 0.3889, 0.6176, 0.2851], ["O", 0.0889, 0.3277, 0.5723], ["O", 0.2295, 0.0138, 0.8972], ["O", 0.9312, 0.3867, 0.5165], ["O", 0.7974, 0.9322, 0.8131], ["O", 0.5652, 0.8531, 0.7797], ["Si", 0.2663, 0.7711, 0.8063], ["O", 0.3209, 0.4283, 0.6029], ["Si", 0.2031, 0.1287, 0.5198], ["O", 0.014, 0.4326, 0.8418], ["O", 0.3852, 0.4654, 0.6902], ["Si", 0.1674, 0.099, 0.8798], ["Si", 0.7144, 0.3234, 0.737], ["Si", 0.1394, 0.0011, 0.3469], ["Al", 0.7208, 0.4635, 0.8224], ["O", 0.4473, 0.1075, 0.8452], ["Al", 0.2994, 0.1117, 0.6797], ["Si", 0.0382, 0.8425, 0.7069], ["O", 0.1117, 0.8668, 0.3255], ["O", 0.4875, 0.5722, 0.4612], ["O", 0.8428, 0.4887, 0.2805], ["Si", 0.3841, 0.6058, 0.4834], ["O", 0.073, 0.3585, 0.7588], ["O", 0.3325, 0.7955, 0.7546], ["Si", 0.3694, 0.1114, 0.4068], ["O", 0.647, 0.3124, 0.3726], ["O", 0.0715, 0.3342, 0.4641], ["Si", 0.456, 0.8538, 0.5404], ["O", 0.3291, 0.0474, 0.2423], ["O", 0.1454, 0.6524, 0.3183], ["Si", 0.0585, 0.6297, 0.6726], ["Si", 0.29, 0.9353, 0.4804], ["O", 0.3639, 0.7885, 0.5846], ["O", 0.6576, 0.3278, 0.858], ["O", 0.7132, 0.6816, 0.4179], ["O", 0.5932, 0.1808, 0.7306], ["O", 0.2045, 0.7134, 0.6531], ["O", 0.31, 0.6184, 0.4372], ["O", 0.0802, 0.9438, 0.2442], ["O", 0.9292, 0.6851, 0.4379], ["O", 0.1524, 0.3244, 0.84], ["Si", 0.7511, 0.0362, 0.5467], ["O", 0.4593, 0.7054, 0.7065], ["Si", 0.049, 0.8166, 0.273], ["O", 0.8223, 0.5938, 0.3598], ["O", 0.6372, 0.0636, 0.4167], ["O", 0.9262, 0.1036, 0.4222], ["O", 0.5231, 0.9487, 0.7001], ["O", 0.643, 0.2412, 0.4655], ["Si", 0.7573, 0.781, 0.6826], ["O", 0.1404, 0.9491, 0.666], ["O", 0.2722, 0.2802, 0.5298], ["O", 0.9615, 0.6432, 0.5229], ["O", 0.7586, 0.1058, 0.4969], ["Si", 0.0161, 0.567, 0.8412], ["Al", 0.6818, 0.1346, 0.2863], ["O", 0.2685, 0.136, 0.7363], ["O", 0.9638, 0.6276, 0.6315], ["O", 0.4263, 0.5011, 0.2878], ["O", 0.5996, 0.1261, 0.9136], ["O", 0.2893, 0.4992, 0.5191], ["O", 0.2213, 0.0878, 0.8233], ["O", 0.0667, 0.6327, 0.8926], ["O", 0.3994, 0.4157, 0.8352], ["O", 0.2674, 0.0566, 0.4892], ["O", 0.7588, 0.0715, 0.7542], ["Si", 0.7209, 0.9288, 0.7673], ["O", 0.6024, 0.2175, 0.2858], ["Al", 0.1194, 0.9339, 0.6039], ["Si", 0.0588, 0.2004, 0.4509], ["O", 0.3906, 0.8221, 0.3795], ["Si", 0.2402, 0.3813, 0.5555], ["O", 0.6327, 0.6431, 0.6863], ["O", 0.6622, 0.1518, 0.6463], ["Si", 0.0247, 0.6654, 0.472], ["O", 0.2519, 0.2418, 0.897], ["O", 0.2255, 0.1942, 0.223], ["Si", 0.5461, 0.0886, 0.6846], ["O", 0.955, 0.8391, 0.5857], ["Si", 0.3007, 0.0177, 0.8475], ["O", 0.8099, 0.9389, 0.5468], ["Si", 0.5206, 0.905, 0.2828], ["O", 0.0489, 0.1062, 0.7784], ["Si", 0.2164, 0.7214, 0.5972], ["O", 0.2798, 0.6391, 0.2518], ["Si", 0.8753, 0.9198, 0.5939], ["O", 0.1432, 0.2209, 0.4025], ["Si", 0.596, 0.1808, 0.8622], ["O", 0.5186, 0.7068, 0.3868], ["O", 0.9136, 0.1963, 0.822], ["O", 0.457, 0.2517, 0.4274], ["O", 0.1317, 0.763, 0.2461], ["O", 0.5091, 0.772, 0.289], ["O", 0.6648, 0.1255, 0.8278], ["O", 0.65, 0.5513, 0.8347], ["Al", 0.9787, 0.6998, 0.5785], ["O", 0.9116, 0.2429, 0.668], ["O", 0.1396, 0.3151, 0.6648], ["O", 0.1316, 0.5857, 0.573], ["O", 0.6142, 0.0076, 0.2458], ["Si", 0.0474, 0.3419, 0.8132], ["Al", 0.5004, 0.9839, 0.3851], ["O", 0.1286, 0.6501, 0.8037], ["O", 0.8354, 0.1377, 0.5854], ["Si", 0.5441, 0.2441, 0.3308], ["O", 0.2945, 0.5825, 0.345], ["Al", 0.512, 0.7962, 0.845], ["Al", 0.0488, 0.3641, 0.6999], ["O", 0.6596, 0.5487, 0.2944], ["O", 0.0748, 0.9169, 0.756], ["O", 0.0536, 0.7212, 0.7132], ["Si", 0.2888, 0.3579, 0.6541], ["Al", 0.0074, 0.4277, 0.5689], ["Si", 0.1399, 0.5202, 0.3298], ["O", 0.3034, 0.4805, 0.9066], ["O", 0.9865, 0.1865, 0.3306], ["O", 0.8785, 0.3698, 0.6056], ["O", 0.5142, 0.6589, 0.8514], ["O", 0.3896, 0.9242, 0.5135], ["Si", 0.974, 0.308, 0.3186], ["Si", 0.793, 0.6079, 0.4139], ["O", 0.4537, 0.7441, 0.5074], ["Si", 0.2119, 0.0763, 0.2521], ["O", 0.0241, 0.4171, 0.3625], ["O", 0.0076, 0.9954, 0.3578], ["Al", 0.9444, 0.0617, 0.8251], ["O", 0.3606, 0.7675, 0.8437], ["Si", 0.1511, 0.0656, 0.7695], ["Si", 0.4966, 0.5944, 0.7124], ["Si", 0.3788, 0.6894, 0.3891], ["O", 0.2176, 0.1078, 0.3077], ["O", 0.6007, 0.9081, 0.8867], ["O", 0.6989, 0.4715, 0.4391], ["Si", 0.6155, 0.323, 0.4281], ["O", 0.182, 0.0611, 0.5689], ["Si", 0.8046, 0.5847, 0.3036], ["Si", 0.7253, 0.1705, 0.4539], ["Si", 0.281, 0.3717, 0.8695], ["O", 0.1637, 0.8006, 0.4709], ["O", 0.6828, 0.4166, 0.7633], ["O", 0.7405, 0.8679, 0.7211], ["O", 0.8357, 0.2508, 0.2974], ["O", 0.0835, 0.1168, 0.4893], ["O", 0.4444, 0.1061, 0.358], ["O", 0.8179, 0.3055, 0.769], ["O", 0.981, 0.0514, 0.6172], ["Si", 0.0108, 0.1223, 0.3752], ["O", 0.097, 0.414, 0.2873], ["Si", 0.5197, 0.4709, 0.3175], ["O", 0.9019, 0.7183, 0.2781], ["O", 0.8835, 0.5509, 0.8288], ["O", 0.5215, 0.5009, 0.3734], ["O", 0.7626, 0.8334, 0.6299], ["O", 0.3632, 0.8721, 0.2755], ["O", 0.152, 0.8129, 0.5822], ["O", 0.3804, 0.9959, 0.4318], ["O", 0.4153, 0.0755, 0.6667], ["O", 0.0365, 0.5459, 0.4508], ["Si", 0.5623, 0.6144, 0.4112], ["O", 0.0456, 0.5002, 0.6886], ["O", 0.8945, 0.7955, 0.6916], ["Si", 0.4641, 0.8246, 0.7323], ["O", 0.5122, 0.5757, 0.7668], ["O", 0.2237, 0.0487, 0.3939], ["O", 0.0211, 0.048, 0.8747], ["Si", 0.2252, 0.7246, 0.2708], ["O", 0.3035, 0.236, 0.65], ["O", 0.2481, 0.8909, 0.8192], ["Si", 0.975, 0.3937, 0.4643], ["Si", 0.7823, 0.1754, 0.7936], ["Al", 0.9794, 0.1957, 0.618], ["O", 0.5769, 0.0015, 0.3283], ["Si", 0.803, 0.2797, 0.6482], ["O", 0.8547, 0.2912, 0.433], ["H", 0.394, 0.1011, 0.2198], ["H", 0.7987, 0.3998, 0.2872], ["H", 0.2551, 0.2727, 0.2395], ["H", 0.3521, 0.9458, 0.2626], ["H", 0.0125, 0.6557, 0.9088], ["H", 0.6719, 0.9042, 0.8986], ["H", 0.6001, 0.0466, 0.9098], ["H", 0.3743, 0.5617, 0.8977]]}, "definitions": "The barrier for holes is the channel's valence edge less the insulator's, and that for electrons is the insulator's conduction edge less the channel's. By our own rule, the glass's valence edge passes over one filled level for every 20 anions, which in oxides usually puts it 0.2 to 0.7 eV under the highest, and with nitrogen can put it further. Its conduction edge passes over up to as many empty levels that are spread over fewer than ten atoms.", "run_times": ["r²SCAN and HSE06 on the channel in our DFT code, 2 runs (3 to 12 atoms): 17 to 235 s each on 16 vCPUs (AMD EPYC, Intel Xeon).", "melt, quench and vibrations of the glass with PET-MAD, 6 runs (116 atoms): 2,184 to 2,346 s each on 4 vCPUs (AMD EPYC).", "r²SCAN relaxation of the glass in our DFT code, 6 runs (116 atoms): 107 to 225 s each on 16 vCPUs (AMD EPYC, Intel Xeon).", "levels of the glass in our DFT code, once with HSE06 and twice with dielectric-dependent PBE0, 6 runs (116 atoms): 189 to 423 s each on 16 vCPUs (AMD EPYC).", "melt and quench of the film with PET-MAD, 16 runs (186 atoms): 1,170 to 4,324 s each on 4 vCPUs (AMD EPYC, Intel Xeon).", "relaxation of the sheet on the film with PET-MAD and D3, 16 runs (222 atoms): 430 to 1,488 s each on 4 vCPUs (AMD EPYC, Intel Xeon).", "r²SCAN+rVV10 relaxation of the stack in our DFT code, 16 runs (222 atoms): 100 to 202 s each on 16 vCPUs (AMD EPYC, Intel Xeon)."]}